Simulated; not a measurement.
{"material": "amorphous Hf₆₅Al₂₀Si₁₅ oxynitride with 50% N", "nominal_atomic_percent": {"Al": 7.94, "Hf": 25.79, "N": 30.16, "O": 30.16, "Si": 5.95}, "how_its_cells_were_made": "The learned potential PET-MAD-S 1.6 cooled 6 melts of about 99 atoms (starting temperature 4400 to 4500 K) at 96 to 98 K/ps, with its pressure corrected to DFT's, to 45% of their starting temperature, and then to 300 K in a few ps. VASP, in r²SCAN+rVV10 without spin, then relaxed each glass's atoms and volume at 0 K. Springs kept the hot anions from pairing. So fast a quench leaves more disorder than a real glass has, and the composition may really crystallise or unmix.", "cell": "Number 6 of 6. One cell's values scatter about the glass's.", "atoms_in_the_cell": {"Al": 8, "Hf": 26, "N": 30, "O": 31, "Si": 6}, "structure": {"method": "A learned potential's quench, last relaxed in r²SCAN+rVV10 by our DFT code.", "cubic_cell_side_angstrom": 10.642, "positions_angstrom": {"Al": [[1.0, 0.24, 1.07], [0.95, 4.62, 7.78], [9.71, 1.43, 5.31], [5.96, 1.48, 1.78], [8.28, 1.26, 2.92], [4.57, 10.48, 7.44], [8.88, 3.21, 7.8], [4.79, 8.23, 9.35]], "Hf": [[4.24, 5.98, 3.93], [10.12, 8.93, 9.17], [3.01, 2.05, 9.67], [9.45, 1.82, 10.59], [6.2, 2.28, 9.57], [9.27, 6.39, 6.95], [5.01, 9.5, 4.13], [8.84, 8.92, 4.76], [6.3, 7.66, 6.37], [6.75, 6.11, 1.72], [1.48, 1.54, 7.05], [1.1, 5.91, 4.54], [1.88, 7.47, 1.19], [9.82, 5.51, 10.43], [3.68, 0.0, 1.3], [7.5, 7.33, 9.46], [3.01, 7.22, 6.98], [3.58, 5.2, 9.67], [7.73, 10.43, 7.96], [7.41, 5.0, 4.79], [6.29, 1.5, 5.55], [1.49, 8.95, 3.94], [5.87, 4.69, 7.56], [1.47, 3.61, 1.37], [7.71, 9.61, 1.19], [2.93, 2.23, 3.62]], "N": [[5.28, 7.47, 2.92], [3.71, 8.45, 0.56], [9.25, 2.49, 3.82], [6.18, 8.97, 8.05], [3.28, 3.52, 0.39], [8.45, 1.6, 8.88], [5.73, 9.93, 2.0], [0.05, 10.42, 5.16], [9.62, 6.98, 9.03], [7.9, 5.7, 0.09], [1.76, 1.53, 2.15], [2.37, 7.12, 3.19], [8.72, 5.31, 3.05], [8.24, 9.35, 9.78], [10.33, 7.61, 3.93], [3.53, 4.12, 2.93], [0.27, 5.47, 6.33], [1.54, 8.28, 6.02], [4.74, 6.5, 8.48], [7.76, 1.21, 1.12], [2.3, 0.15, 10.37], [4.67, 3.57, 8.83], [8.05, 6.94, 5.32], [4.85, 1.1, 10.62], [0.71, 4.35, 3.25], [4.74, 0.27, 5.62], [9.4, 8.84, 7.01], [0.89, 10.22, 8.0], [3.5, 9.05, 8.26], [6.27, 7.91, 0.33]], "O": [[10.06, 4.25, 8.76], [1.68, 5.57, 0.31], [1.12, 9.29, 1.91], [2.15, 5.83, 8.3], [7.29, 3.78, 8.59], [8.67, 10.18, 3.06], [10.2, 2.3, 6.78], [6.02, 4.98, 3.27], [9.82, 3.63, 1.24], [6.03, 3.39, 5.91], [2.04, 2.06, 5.33], [3.18, 9.91, 3.4], [3.27, 1.02, 7.89], [1.87, 3.16, 8.13], [6.02, 1.01, 7.87], [4.83, 5.52, 0.83], [8.15, 0.73, 6.02], [5.64, 5.8, 5.69], [10.38, 6.83, 1.33], [10.11, 10.62, 0.28], [8.43, 4.4, 6.43], [6.67, 1.46, 3.59], [7.26, 6.33, 7.73], [5.9, 3.22, 1.2], [8.13, 7.76, 2.28], [2.92, 5.73, 5.51], [0.85, 2.38, 10.43], [4.42, 1.43, 2.65], [4.42, 8.01, 5.54], [6.84, 9.19, 5.08], [1.34, 8.42, 9.88]], "Si": [[9.46, 6.86, 2.69], [2.17, 9.67, 9.11], [5.13, 8.34, 1.49], [0.37, 9.42, 6.54], [4.48, 4.02, 1.49], [9.74, 3.9, 2.96]]}}, "density": {"method": "The volume that VASP's r²SCAN+rVV10 gave after the learned potential's quench.", "known_error": "It was 4% from the measured density (root mean square) in 45 oxide glasses and dense films.", "g_per_cm3": 8.18}, "thermal_conductivity": {"method": "Calculated by the harmonic theory of Allen and Feldman, in r²SCAN+rVV10 without spin, by our plane-wave PAW DFT code. That relaxed the cell's atoms again at its volume, to 0.003 eV/Å, and found its force constants by perturbation theory, at 500 eV and Γ. They were interpolated to 4×4×4 wavevectors, with the long-ranged forces of the Born charges. A mode's diffusivity sums its couplings to the others by the heat flux, and we gave that sum's delta function a Gaussian's standard deviation of 1.3 meV, which is four spacings of the lower half of the modes. The modes have Bose–Einstein statistics, and the structure is frozen at every temperature. Anharmonicity, the long free paths of sound waves, any electrons' heat and a film's interfaces are left out.", "known_error": "It usually reads low, and it failed its check on films. For about 55 bulk oxide glasses at room temperature, it gave a median 0.8 of the measured value, and 0.65 to 1.1 for eight in ten. About a quarter of those were measured as diffusivities, which we multiplied by our own heat capacities. For 19 oxide and nitride films the median was 0.8 too, but that range was 0.5 to 1.6, and it predicted the changes between one laboratory's films no better than assuming none. In–Zn and In–Ga–Zn oxides read 0.45 to 0.75, and no oxide of Hf or Zr could be checked. Other temperatures are nearly unchecked, and the cold values can be much lower still, as Si₃N₄'s was at 100 K.", "at_300_k_w_per_m_k": 0.793, "along_x_y_and_z_at_300_k_w_per_m_k": [0.794, 0.791, 0.794], "by_temperature_w_per_m_k": {"100 K": 0.362, "150 K": 0.51, "200 K": 0.631, "250 K": 0.724, "300 K": 0.793, "400 K": 0.884, "500 K": 0.936, "600 K": 0.968}}, "dielectric_response": {"method": "Perturbation theory in r²SCAN+rVV10 by our DFT code, on a shifted 2×2×2 mesh, with the ions' part from the harmonic modes at Γ. One soft mode can dominate that part in a cell.", "known_error": "These weren't themselves checked against measurements. In 356 oxide cells both constants were a median 2% above those of a method in VASP, whose static constant erred by about 25% against measured oxides. That one was 1.6 to 1.8 times too high for five of nine films with much La or Zr, and only 0.4 to 0.6 of the four highest measured constants, those of Nb₂O₅, SrTa₂O₆, LaLuO₃ and a bismuth borate.", "electronic_dielectric_constant": 5.26, "static_dielectric_constant": 22.6, "mean_born_charges_e": {"Al": 3.04, "Hf": 4.78, "N": -2.97, "O": -2.55, "Si": 3.21}}, "run_times": ["r²SCAN+rVV10 relaxation, perturbation theory with a field and Allen–Feldman sums in our DFT code (101 atoms): 515 s on 16 vCPUs (AMD EPYC)."]}